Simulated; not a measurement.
{"formula": "Ca2CuSi", "space_group": "R3m", "property": "relaxed structure and formation energy", "method": {"name": "r²SCAN+rVV10", "program": "dft", "known_error": "On layered crystals in our tests, it missed measured formation enthalpies by 0.08 eV per atom and volumes by 1.9% on average. Its competing phases and elements may have used one too. Put on one zero, their energies agreed within 0.13 meV per atom in nine of ten, but about one magnetic run in fifty ended in another state."}, "notes": ["A learned potential took the relaxation's first steps, and DFT finished it. No distortion of lower symmetry was looked for, except any that an order of spins or orbitals brings, so the crystal may be unstable against one.", "The hull is built from a list of measured and predicted phases of these elements, in the same method. Most of those were relaxed by a learned potential and then loosely by DFT, which in a few left the potential's cell as it was.", "In our tests the cohesive energies of 22 transition metals missed by 0.4 eV per atom on average, and a compound carries its elements' errors in proportion.", "The states at the Fermi level are averaged over about 0.1 eV.", "A label such as Ca1 counts that element's sites, in the structure's order.", "The formation energy is relative to fcc Ca, fcc Cu and diamond Si.", "Our list of phases has no other structure of this formula, so none was compared."], "caution": "Some of these results are doubtful; see the notes after them.", "structure": {"cell": {"a": 4.081, "c": 22.419}, "sites": [["Ca", "3a", 0, 0, 0], ["Ca", "3a", 0, 0, 0.173], ["Cu", "3a", 0, 0, 0.4196], ["Si", "3a", 0, 0, 0.7536]], "relaxed_in": "r²SCAN+rVV10", "before_relaxation": {"source": "a calculated one from the Alexandria database", "space_group": "R3m", "cell": {"a": 4.095, "c": 22.517}, "sites": [["Ca", "3a", 0, 0, 0], ["Ca", "3a", 0, 0, 0.1758], ["Cu", "3a", 0, 0, 0.4209], ["Si", "3a", 0, 0, 0.7549]]}}, "values": {"formation_energy_eV_per_atom": -0.377, "energy_above_hull_meV_per_atom": 50, "cohesive_energy_eV_per_atom": 3.72, "band_gap_eV": 0.0, "states_at_fermi_level_per_eV_per_atom": 0.73, "unenhanced_sommerfeld_coefficient_mJ_per_K2_per_mol_of_atoms": 1.72, "density_g_per_cm3": 2.65, "volume_Å3_per_atom": 26.94, "magnetic_order": "ferromagnetic", "kind_of_order_is_decided_in_this_method": false, "net_moment_μB_per_formula_unit": 0.24, "dimensions_of_bonding": 2, "is_polar": true, "nearest_neighbours_Å": {"Cu–Si": 2.36, "Ca–Cu": 3.05, "Ca–Si": 3.05}, "neighbours": {"Ca1": "3 Cu at 3.05 Å and 3 Si at 3.06 Å", "Ca2": "3 Si at 3.05 Å and 3 Cu at 3.06 Å", "Cu": "3 Si at 2.36 Å and 6 Ca (3 at 3.05 and 3 at 3.06 Å)", "Si": "3 Cu at 2.36 Å and 6 Ca (3 at 3.05 and 3 at 3.06 Å)"}, "shortest_distances_of_other_pairs_Å": {"Ca–Ca": 3.88}, "lowest_mixture_of_other_formulas": [{"formula": "Ca2Si", "space_group": "Pnma", "share_of_atoms": 0.667, "formation_energy_eV_per_atom": -0.555, "structure_is_from": "the Materials Project"}, {"formula": "CaCu5", "space_group": "P6/mmm", "share_of_atoms": 0.167, "formation_energy_eV_per_atom": -0.1, "structure_is_from": "the Materials Project"}, {"formula": "CaCu4Si", "space_group": "Cmmm", "share_of_atoms": 0.167, "formation_energy_eV_per_atom": -0.241, "structure_is_from": "our own calculations"}], "energy_above_that_mixture_meV_per_atom": 50}, "notes_on_the_results": {"notes": ["The strongest bonds, judged by their lengths, form layers, and the shortest contact between those is Ca–Ca at 4.30 Å.", "The relaxed crystal is itself among the listed phases, one from Alexandria.", "The magnetic order is undecided, since a rougher run with opposed spins, which are slight within the atomic spheres, ended near or below parallel spins and wasn't followed up. DFT often gives a metal weak moments that the real one lacks, so this one's may not be real."]}, "run_times": {"relaxation_and_ground_state": ["The learned potential PET-MAD, first guess at the structure, which DFT may not use (4 atoms): 13 s on 4 vCPUs (Intel Xeon).", "r²SCAN+rVV10 single point, 8 runs: from 7 s (4 atoms, 338 k-points, light settings) to 36 s (8 atoms, 169 k-points, spin-polarised, light settings) on 4 vCPUs (AMD EPYC), summing to 2.4 min.", "r²SCAN+rVV10 single point, 2 runs (8 atoms, 196 k-points, spin-polarised, light settings): 29 s each on 16 vCPUs (AMD EPYC).", "r²SCAN+rVV10 relaxation, 2 runs (4 atoms, spin-polarised): 25 s (392 k-points, 6 steps) and 54 s (2,048 k-points, 5 steps) on 16 vCPUs (AMD EPYC).", "r²SCAN+rVV10 single point with band energies (4 atoms, 2,048 k-points, bands at 213 k-points, spin-polarised): 36 s on 16 vCPUs (AMD EPYC).", "Together these used 57 vCPU-minutes."]}}